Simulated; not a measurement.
{"title": "The residual resistivity of TiAl (L10) with Al on sites of Ti, 11.8 for each 100 of all its sites, which is 24% of its Ti sites", "composition, at.%": {"Ti": 38.2, "Al": 61.8}, "the perfect crystal": "TiAl (L10), P4/mmm (123)", "series": ["The residual resistivity of TiAl (L10) with Al on sites of Ti", "The residual resistivity of TiAl (L10) with defects, about 12 for each 100 of all the crystal's sites", "The residual resistivity of aluminides with Al on sites of the other element, about 12 for each 100 of all the crystal's sites"], "method": "The Kubo–Greenwood formula, summed by our own script on the levels and velocities of plane-wave PAW DFT in VASP 6.6.1, in r²SCAN, PBEsol and LDA, all on structures that PBEsol relaxed at 400 eV on 2×2×2 k-points. Each method has one self-consistent run on each cell, on 8 other inequivalent k-points, at 400 eV, with a Gaussian smearing of 0.1 eV and the PBE PAW datasets Al and Ti_pv. The runs have no spin, and no moments were tried. A periodic cell conducts perfectly by itself, so each one's conductivity, as a mean over directions, was summed with an added scattering rate η of 0.1 to 0.5 eV (a Lorentzian's half width), and fitted to 1/(ρ + aη) + cη. The result is the cells' mean ρ, and the extrapolation is our own. The atoms are at rest, so it leaves out phonons, as well as grain boundaries, surfaces, spin–orbit coupling and localisation beyond the cell.", "structures found by": "Three supercells of different shapes each had 102 Ti and 102 Al sites. In each, 24 random Ti atoms were replaced by Al. Each cell was shaken and relaxed on the learned potential PET-MAD, and PBEsol then relaxed its atoms and its cell. The disorder is frozen in, and wasn't annealed. We didn't calculate whether the crystal would hold so much, or would hold it in this form, so a real film may instead have other defects, clusters or a second phase.", "our tests": "We compared about 680 of our results with about 3 defects for each 100 sites, in PBEsol, with the dilute limit by another method and program, which they needn't match exactly. In hosts with ample carriers, about 530 defects with no spin gave a median of 0.99 times that limit, with four fifths between 0.78 and 1.22 times, and all between 0.3 and 2.5. Another 70 weak scatterers, whose limit is under 5 µΩ·cm, gave 0.8 to 2.3 times, and 34 that were run with spin 0.2 to 1.9. In semimetals and other hosts with few carriers, 46 gave 0.1 to 3.3 times. That leaves out the cases that we call unresolved and ten whose guests lay in another place, and no larger amount was compared. The functionals share these errors, so their spread is no bound on them.", "lab check": "This method narrowly passed its lab check on crystals. r²SCAN (or PBEsol, for three with moments) was off by a factor of 1.32 on average, where our limit for passing is 1.35, against the measured residual resistivities of 21 crystals with 2 to 26% of vacancies or solutes. It gave 0.6 to 1.3 times the measured value, but 3.5 times for one nitride whose perfect crystal is unstable. It put in the right order all ten pairs that differ only in amount, and whose measured values differ by over 20%. None had interstitials or exchanged atoms, and none was of NiAl, TiN, Ru, Mo, Rh or Ir.", "doubts": ["These cells have no spin, though r²SCAN gives their host or guest moments in some of our other runs. So r²SCAN's value may not be for its own lowest state."], "results": {"r²SCAN": {"the residual resistivity, in µΩ·cm": 108, "the same from each cell alone, µΩ·cm": [109, 106, 111], "the same from η of 0.2 to 0.6 eV, µΩ·cm": 112, "the same for the perfect crystal, which should give zero, µΩ·cm": 2.1, "states at the Fermi level, per eV and atom": 0.57, "the perfect crystal's states there": 0.75}, "PBEsol": {"the residual resistivity, in µΩ·cm": 111, "the same from each cell alone, µΩ·cm": [110, 109, 113], "the same from η of 0.2 to 0.6 eV, µΩ·cm": 114, "the same for the perfect crystal, which should give zero, µΩ·cm": 2.7, "states at the Fermi level, per eV and atom": 0.64, "the perfect crystal's states there": 0.89}, "LDA": {"the residual resistivity, in µΩ·cm": 112, "the same from each cell alone, µΩ·cm": [111, 110, 114], "the same from η of 0.2 to 0.6 eV, µΩ·cm": 115, "the same for the perfect crystal, which should give zero, µΩ·cm": 2.8, "states at the Fermi level, per eV and atom": 0.64, "the perfect crystal's states there": 0.91}}, "the methods' range, as % of their mean": 4, "the resistivity over the number of defects for each 100 of all the sites, µΩ·cm": {"r²SCAN": 9.2, "PBEsol": 9.4, "LDA": 9.5}, "the relaxed cells, in PBEsol": {"density, g/cm³": 3.68, "the perfect crystal's density, g/cm³": 3.94, "swelling over the perfect crystal with as many sites, % by volume (unsure by 0.5 points or more)": -0.1, "the largest principal strain of any cell against the perfect crystal, at equal volumes, % (unsure by up to 2 points)": 0.4, "rms move of the atoms from their sites, Å": 0.07, "shortest and typical distance from an atom of the first element to the nearest of the second, Å": {"Ti–Ti": [2.73, 2.79], "Ti–Al": [2.67, 2.73], "Al–Al": [2.7, 2.76]}}, "the first cell": {"vectors, Å": [[0.006, 11.108, -8.14], [-13.951, -2.778, -4.06], [-5.589, 8.329, 12.211]], "atoms, Å": [["Al", -16.75, 2.81, 4.11], ["Al", -16.7, 5.48, 0.0], ["Al", -16.73, 5.54, 4.08], ["Al", -16.75, 16.66, 0.05], ["Al", -15.34, 9.74, 2.04], ["Al", -16.73, 8.35, -0.07], ["Al", -16.75, 8.33, 4.15], ["Al", -16.73, 11.11, -4.02], ["Al", -15.35, 12.48, 2.03], ["Al", -16.72, 11.09, -0.08], ["Al", -16.73, 11.11, 4.15], ["Al", -16.76, 13.87, -0.01], ["Al", -12.58, 1.41, -2.02], ["Al", -13.97, -0.01, -4.08], ["Al", -13.95, 11.09, -8.09], ["Al", -13.95, 2.76, -4.09], ["Al", -13.95, 2.76, 0.05], ["Al", -13.93, 2.81, 4.08], ["Al", -13.94, 5.54, -8.13], ["Al", -13.95, 5.51, -4.05], ["Al", -13.95, 5.53, -0.01], ["Al", -13.96, 5.55, 4.06], ["Al", -6.97, -1.36, -2.02], ["Al", -13.95, 16.66, 0.01], ["Al", -13.94, 8.34, -8.12], ["Al", -13.94, 8.32, -4.06], ["Al", -13.95, 8.31, -0.01], ["Al", -13.98, 8.33, 4.07], ["Al", -13.97, 8.35, 8.14], ["Al", -13.92, 11.09, -4.06], ["Al", -13.93, 11.11, -0.03], ["Al", -13.97, 11.13, 4.12], ["Al", -13.92, 13.9, -0.01], ["Al", -13.97, 13.9, 4.05], ["Al", -11.14, 0.0, -4.07], ["Al", -11.15, 11.1, -8.11], ["Al", -11.15, 2.79, -4.08], ["Al", -9.72, 4.21, 2.03], ["Al", -11.14, 2.8, 0.0], ["Al", -11.12, 2.78, 4.07], ["Al", -9.8, 6.96, -6.1], ["Al", -11.16, 5.55, -8.16], ["Al", -11.17, 5.56, -4.03], ["Al", -11.16, 5.57, -0.01], ["Al", -11.16, 5.55, 4.09], ["Al", -11.16, 5.55, 8.1], ["Al", -11.16, 8.33, -8.18], ["Al", -11.17, 8.35, -4.02], ["Al", -9.8, 9.74, 2.07], ["Al", -11.18, 8.34, 0.01], ["Al", -9.79, 9.69, 6.07], ["Al", -11.23, 8.27, 4.04], ["Al", -11.18, 8.33, 8.15], ["Al", -9.75, 12.5, -2.04], ["Al", -11.14, 11.11, -4.09], ["Al", -11.17, 11.13, 0.04], ["Al", -11.24, 11.14, 4.05], ["Al", -9.79, 15.29, 2.08], ["Al", -11.15, 13.89, 0.03], ["Al", -11.21, 13.9, 4.11], ["Al", -8.37, 0.03, 0.03], ["Al", -6.93, 4.18, -2.06], ["Al", -8.36, 2.77, -4.09], ["Al", -8.34, 2.81, -0.02], ["Al", -6.97, 15.23, -1.99], ["Al", -8.36, 2.8, 4.03], ["Al", -8.36, 5.6, -4.06], ["Al", -7.0, 6.94, 2.04], ["Al", -8.35, 5.58, -0.04], ["Al", -8.37, 5.55, 4.13], ["Al", -8.4, 16.64, 0.01], ["Al", -8.37, 8.35, -8.14], ["Al", -6.98, 9.73, -2.03], ["Al", -8.38, 8.37, -4.05], ["Al", -6.99, 9.68, 2.03], ["Al", -8.41, 8.34, -0.03], ["Al", -6.97, 9.67, 6.09], ["Al", -8.39, 8.28, 4.12], ["Al", -8.4, 8.3, 8.17], ["Al", -8.36, 11.15, -4.14], ["Al", -8.42, 11.13, 0.05], ["Al", -8.37, 11.11, 4.06], ["Al", -8.38, 11.09, 8.11], ["Al", -8.38, 13.87, 0.08], ["Al", -8.36, 13.86, 4.12], ["Al", -1.41, 9.74, -6.09], ["Al", -8.39, 16.67, 4.1], ["Al", -4.15, 12.49, -6.09], ["Al", -5.57, 0.04, -0.01], ["Al", -4.14, 4.16, -2.05], ["Al", -5.57, 2.77, -4.11], ["Al", -5.56, 2.79, 0.02], ["Al", -4.19, 4.2, 6.14], ["Al", -5.58, 2.8, 4.06], ["Al", -5.58, 5.55, -4.13], ["Al", -5.57, 5.57, 0.03], ["Al", -5.59, 5.55, 4.06], ["Al", -5.59, 16.64, 0.05], ["Al", -5.58, 8.35, -8.05], ["Al", -5.57, 8.33, -4.09], ["Al", -4.2, 9.7, 2.02], ["Al", -5.57, 8.3, -0.07], ["Al", -4.19, 9.7, 6.09], ["Al", -5.59, 8.28, 4.12], ["Al", -5.57, 8.31, 8.15], ["Al", -5.58, 11.15, -4.05], ["Al", -5.57, 11.12, -0.02], ["Al", -18.12, 9.68, 2.04], ["Al", -5.57, 11.1, 4.03], ["Al", -5.57, 11.08, 8.19], ["Al", -5.61, 13.88, 0.08], ["Al", -5.59, 13.85, 4.05], ["Al", -5.58, 16.66, 4.06], ["Al", -2.8, 0.01, -0.06], ["Al", -15.35, 1.33, -2.02], ["Al", -2.79, 2.77, -0.03], ["Al", -2.79, 13.89, -4.02], ["Al", -2.77, 5.55, -4.13], ["Al", -2.79, 5.53, 0.02], ["Al", -2.78, 5.53, 4.07], ["Al", -2.79, 8.31, -4.04], ["Al", -2.81, 8.28, -0.02], ["Al", -2.79, 11.12, -3.99], ["Al", -2.78, 11.09, -0.03], ["Al", -13.94, 8.33, -12.19], ["Al", -19.53, 11.11, 4.06], ["Ti", -15.32, 15.25, -1.97], ["Ti", -15.45, 7.01, 2.01], ["Ti", -15.36, 6.94, 6.09], ["Ti", -9.68, 9.69, -10.15], ["Ti", -15.39, 9.76, 6.15], ["Ti", -15.34, 12.5, -2.14], ["Ti", -9.74, 4.27, -6.01], ["Ti", -15.36, 15.19, 1.97], ["Ti", -12.58, 12.49, -6.02], ["Ti", -12.49, 4.1, -2.0], ["Ti", -12.43, 4.15, 2.02], ["Ti", -12.52, 4.2, 6.13], ["Ti", -12.52, 6.94, -6.09], ["Ti", -12.59, 6.91, -2.07], ["Ti", -12.64, 6.89, 2.03], ["Ti", -12.63, 6.93, 6.07], ["Ti", -12.53, 9.73, -6.11], ["Ti", -12.53, 9.7, -1.98], ["Ti", -12.55, 9.69, 2.07], ["Ti", -12.52, 9.69, 6.07], ["Ti", -6.97, 1.4, -2.06], ["Ti", -12.5, 12.51, -2.05], ["Ti", -12.65, 12.55, 2.01], ["Ti", -6.99, 4.19, -6.12], ["Ti", -12.51, 15.37, 2.07], ["Ti", -7.07, 6.99, -6.08], ["Ti", -9.84, 1.41, -2.01], ["Ti", -9.81, 1.47, 1.96], ["Ti", -9.68, 4.21, -2.12], ["Ti", -9.7, 15.19, -2.01], ["Ti", -9.81, 6.97, -1.93], ["Ti", -9.79, 6.97, 2.03], ["Ti", -9.86, 6.96, 6.1], ["Ti", -9.83, 18.02, 2.08], ["Ti", -9.73, 9.66, -6.07], ["Ti", -9.69, 9.81, -2.07], ["Ti", -4.15, 1.46, -2.09], ["Ti", -9.84, 12.52, 2.15], ["Ti", -9.8, 12.43, 6.01], ["Ti", -4.2, 6.92, -6.05], ["Ti", -6.91, 1.4, 2.05], ["Ti", -7.01, 4.24, 2.02], ["Ti", -7.02, 6.97, -2.11], ["Ti", -7.0, 6.9, 6.19], ["Ti", -7.0, 6.93, 10.1], ["Ti", -6.96, 9.74, -6.09], ["Ti", -6.99, 9.69, 10.23], ["Ti", -7.02, 12.47, -2.02], ["Ti", -6.96, 12.43, 2.03], ["Ti", -6.92, 12.43, 6.13], ["Ti", -1.41, 4.17, -2.12], ["Ti", -7.06, 15.29, 2.12], ["Ti", -6.98, 15.35, 6.06], ["Ti", -4.12, 4.1, 2.04], ["Ti", -4.18, 6.85, -2.06], ["Ti", -4.22, 6.99, 2.06], ["Ti", -4.14, 6.94, 6.1], ["Ti", -18.14, 4.18, 6.12], ["Ti", -4.13, 9.78, -6.08], ["Ti", -4.26, 9.74, -2.09], ["Ti", -18.15, 6.94, 6.14], ["Ti", -4.17, 12.59, -1.92], ["Ti", -4.11, 12.42, 1.96], ["Ti", -12.56, 1.36, -6.1], ["Ti", -4.2, 15.26, 2.1], ["Ti", -18.05, 12.4, 2.01], ["Ti", -12.64, 6.95, -10.15], ["Ti", -1.43, 12.45, -6.1], ["Ti", -15.4, 12.49, -6.01], ["Ti", -1.37, 6.94, -2.04], ["Ti", -15.3, 4.07, -2.03], ["Ti", -15.27, 4.17, 2.04], ["Ti", -15.36, 6.92, -6.0], ["Ti", -15.43, 6.91, -2.03], ["Ti", -15.32, 9.7, -6.12], ["Ti", -15.28, 9.74, -2.05], ["Ti", -12.52, -1.3, -2.03], ["Ti", -12.53, 4.12, -6.12]]}, "run_times": ["relaxations with the learned potential PET-MAD, and not DFT, 4 runs (204 atoms): 38 to 51 s each on 4 vCPUs (AMD EPYC).", "PBEsol relaxation, in VASP, 4 runs (204 atoms): 666 to 2,317 s each on 32 vCPUs (AMD EPYC, Intel Xeon).", "r²SCAN single point with optical matrix elements, in VASP, 6 runs (204 atoms): 2,237 to 4,379 s each on 32 vCPUs (AMD EPYC, Intel Xeon).", "PBEsol single point with optical matrix elements, in VASP, 6 runs (204 atoms): 1,183 to 2,933 s each on 32 vCPUs (AMD EPYC, Intel Xeon).", "LDA single point with optical matrix elements, in VASP, 6 runs (204 atoms): 1,421 to 3,550 s each on 32 vCPUs (AMD EPYC, Intel Xeon)."]}